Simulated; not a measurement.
{"formula": "FrK2CrO4", "space_group": "I-42m", "property": "magnetic ordering temperature, exchange couplings and magnons", "method": {"name": "r²SCAN+U (U = 1 eV on Cr) fit to collinear orders' energies, with a classical Monte Carlo", "program": "The DFT code and UppASD 6.0.2", "known_error": "On oxides and fluorides with a U it was mostly too low, and came within a quarter of the measured ordering temperature for 7 of 9 in our first test but only 1 of 11 in a second, where it gave 0.1 to 2 times the measured one, and it was far too high for a ferromagnetic iodide."}, "notes": ["These values belong to the calculated collinear order, which may well not be the real one, and another order would have others.", "The couplings are from the energies of collinear orders, with the relaxed crystal held. 14 runs were made, in cells of up to 32 atoms. The k-meshes have 32 to 72 points.", "The model leaves out anisotropy, which can hold a collinear order against a small gain.", "The Curie–Weiss temperature is much rougher than an ordering temperature, and can have the wrong sign where couplings compete.", "A coupling's neighbours are the number of such pairs that an atom of its first site has, on average.", "With the same couplings, quantum spins S would have mean-field and Curie–Weiss temperatures (S + 1)/S times as large as these classical ones.", "With a U the couplings and magnons may still be too strong. Classical spins order too low, which can hide that in the temperature.", "The values leave out spin–orbit coupling.", "The remaining notes are on the crystal's structure and ground state.", "Nearly all the compounds of Fr from which the hull is built are copies of like elements' compounds, so a missing competing phase is likelier than usual.", "r²SCAN+U can choose the wrong magnetic order, or give one to a crystal that really has none."], "caution": "Some of these results are doubtful; see the notes after them.", "values": {"curie_temperature_K": null, "mean_field_temperature_K": null, "curie_weiss_temperature_K": -0.89, "model_keeps_the_order": false, "magnon_bandwidth_meV": null, "mean_spins_with_what_they_induce_μB": {"Cr": 1.0}, "chief_couplings": [{"pair": "Cr–Cr", "distance_Å": 6.0, "neighbours": 8, "J_meV": -0.01}, {"pair": "Cr–Cr", "distance_Å": 6.4, "neighbours": 4, "J_meV": 0.02}, {"pair": "Cr–Cr", "distance_Å": 7.88, "neighbours": 2, "J_meV": 0.01}, {"pair": "Cr–Cr", "distance_Å": 9.06, "neighbours": 4, "J_meV": -0.06}]}, "structure": {"cell": {"a": 6.404, "c": 7.877}, "sites": [["Fr", "2a", 0, 0, 0], ["K", "4d", 0, 0.5, 0.25], ["Cr", "2b", 0, 0, 0.5], ["O", "8i", 0.158, 0.158, 0.3818]], "relaxed_in": "r²SCAN+U (U = 1 eV on Cr)", "starting_structure": "a guess, made by putting other elements into another crystal's structure, with its cell estimated from like compounds, by learned potentials and a fit to DFT's volumes"}, "ground_state": {"method": "r²SCAN+U", "program": "dft", "energy_above_hull_meV_per_atom": 19, "magnetic_order": "ferromagnetic", "kind_of_order_is_decided_in_this_method": false}, "notes_on_the_results": {"notes": ["They are fitted to E = −Σ J e·e over pairs of unit vectors, so a positive J favours parallel spins. There are 4 couplings, out to 9.1 Å, which take in those of longer bonds. The fit misses the energies by 0.00 meV per spin, where those energies span 0.28 meV per spin. One of the orders lies 0.23 meV per spin below the calculated order.", "All of one atom's couplings add up to: Cr −0.23 meV.", "Cooled in UppASD, the model ends in a spiral with a period of about 12 Å, 0.24 meV per spin below this order. In that state the Cr–Cr pairs at 6.00 Å that are parallel in this order have a mean cosine of −0.14, and the Cr–Cr pairs at 9.06 Å that are parallel in this order have a mean cosine of −0.96.", "In a classical Monte Carlo (UppASD) the cooled state orders at 0.59 K, against 0.93 K in mean field. Since that state isn't the collinear order that was calculated, neither of its temperatures is given as a value. The order's stiffness depends on distant couplings, which stand in for all longer ones, so the Monte Carlo's figure is rough.", "The remaining notes are on the crystal's structure and ground state.", "The magnetic order is undecided, since the lowest states are too close to rank with confidence.", "The gap depends on the order: in r²SCAN+U and on the same k-points, another state, with opposed spins and no net moment, has a gap that is 0.19 eV wider.", "In our tests on oxides of tetravalent or pentavalent Cr, so narrow a gap in r²SCAN with a U was typically a quarter of HSE06's. So it may be several times too narrow, though the only one that we could set against measurement was too wide."]}, "run_times": {"this_property": ["r²SCAN+U single point, 10 runs (spin-polarised): from 36 s (16 atoms, 64 k-points) to 2.0 min (32 atoms, 32 k-points) on 16 vCPUs (Intel Xeon), summing to 11 min.", "r²SCAN+U single point, 4 runs (16 atoms, spin-polarised): from 60 s (64 k-points) to 2.5 min (72 k-points) on 4 vCPUs (Intel Xeon), summing to 7.4 min.", "UppASD, classical Heisenberg Monte Carlo temperature scan with the model's ground state (1 spin and 9 couplings per cell, supercells of some thousands of spins): 43 s on 16 vCPUs (AMD EPYC).", "Together these used 3.7 vCPU-hours."]}}